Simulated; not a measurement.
{"formula": "PtCu2Zn", "space_group": "P4/mmm", "property": "Bader charges", "method": {"name": "r²SCAN, with Bader's analysis of the density", "program": "our DFT code", "known_error": "In our tests on over 100 crystals, our DFT code's and VASP's mean charges of an element differed by 0.01 e in the median, and by about 0.3 e at most, in perchlorates, where our DFT code's match a calculation with all the electrons."}, "notes": ["A Bader charge is not an oxidation state: in a salt it's usually smaller, and in an alloy it also counts how the atoms share the space.", "Our own script averages the atoms' charges, and gives any maximum of the density on a bond between two like atoms of a non-metal or metalloid to those atoms.", "Electrons between the atoms, as in an electride, count as an atom's unless the density has a maximum there.", "The values leave out spin–orbit coupling."], "structure": {"cell": {"a": 3.691, "c": 3.78}, "sites": [["Pt", "1a", 0, 0, 0], ["Cu", "2e", 0, 0.5, 0.5], ["Zn", "1c", 0.5, 0.5, 0]], "relaxed_in": "r²SCAN", "starting_structure": "a calculated one from the Open Quantum Materials Database"}, "values": {"mean_charges_e": {"Pt": -0.81, "Cu": 0.15, "Zn": 0.5}, "mean_basin_volumes_Å3": {"Pt": 18.3, "Cu": 11.2, "Zn": 10.7}}, "ground_state": {"method": "r²SCAN", "program": "our DFT code", "energy_above_hull_meV_per_atom": 0, "magnetic_order": "none"}, "run_times": {"this_property": ["Our DFT code, r²SCAN single point with Bader charges (4 atoms, 3,888 k-points): 23 s on 4 vCPUs (AMD EPYC)."]}}